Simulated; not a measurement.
{"material": "amorphous Ti₄₀La₃₄Al₂₆ oxide", "nominal_atomic_percent": {"Al": 9.63, "La": 12.59, "O": 62.96, "Ti": 14.81}, "how_its_cells_were_made": "The learned potential PET-MAD-S 1.6 cooled 6 melts of about 99 atoms (starting temperature 3500 to 4200 K) at 78 to 92 K/ps, with its pressure corrected to DFT's, to 45% of their starting temperature, and then to 300 K in a few ps. VASP, in r²SCAN+rVV10 without spin, then relaxed each glass's atoms and volume at 0 K. Springs kept the hot anions from pairing. So fast a quench leaves more disorder than a real glass has, and the composition may really crystallise or unmix.", "cell": "Number 4 of 6. One cell's values scatter about the glass's.", "atoms_in_the_cell": {"Al": 9, "La": 13, "O": 63, "Ti": 15}, "structure": {"method": "A learned potential's quench, last relaxed in r²SCAN+rVV10 by our DFT code.", "cubic_cell_side_angstrom": 10.954, "positions_angstrom": {"Al": [[3.73, 8.08, 8.02], [8.8, 5.33, 10.94], [1.42, 5.2, 4.59], [1.3, 9.18, 9.56], [9.31, 8.21, 10.25], [10.53, 7.58, 7.54], [9.86, 4.53, 7.9], [9.74, 3.43, 1.84], [1.55, 9.58, 1.69]], "La": [[0.77, 6.25, 1.54], [6.67, 1.76, 2.51], [10.53, 0.96, 3.8], [3.7, 0.64, 4.1], [5.28, 8.61, 2.48], [3.53, 0.57, 0.31], [0.67, 2.56, 10.36], [7.11, 2.78, 9.71], [9.75, 0.53, 7.54], [7.06, 6.3, 7.94], [1.63, 2.75, 6.57], [4.74, 4.9, 4.4], [6.28, 9.86, 9.3]], "O": [[4.16, 2.83, 3.17], [5.48, 4.54, 9.1], [5.2, 9.74, 4.63], [0.76, 4.92, 10.47], [1.68, 9.68, 4.45], [8.63, 4.55, 6.65], [7.49, 1.37, 7.78], [3.19, 9.08, 9.35], [7.96, 10.11, 6.28], [7.84, 8.25, 9.33], [5.32, 10.86, 7.25], [3.98, 6.02, 0.36], [6.17, 1.47, 4.84], [1.7, 2.21, 4.01], [0.12, 8.74, 2.35], [2.51, 4.97, 3.12], [3.35, 6.46, 8.55], [9.03, 5.24, 2.01], [4.23, 2.86, 7.22], [9.3, 9.48, 0.52], [2.55, 1.43, 9.05], [5.16, 1.11, 9.56], [8.93, 7.46, 6.89], [9.86, 0.84, 9.82], [2.56, 2.56, 0.86], [8.55, 10.84, 2.49], [2.62, 4.73, 5.77], [0.37, 8.47, 6.29], [0.15, 5.92, 7.85], [5.11, 0.08, 2.11], [0.48, 3.9, 2.0], [10.91, 4.25, 5.04], [2.28, 0.05, 2.32], [7.56, 8.11, 2.28], [10.58, 8.51, 9.04], [8.77, 5.05, 9.15], [9.07, 3.55, 0.2], [0.47, 0.54, 5.97], [10.33, 1.58, 1.38], [7.56, 4.85, 4.3], [9.78, 6.8, 0.17], [8.92, 2.8, 3.25], [5.44, 8.15, 7.71], [1.62, 7.4, 10.26], [5.96, 3.42, 0.84], [5.05, 8.7, 0.08], [9.15, 7.32, 3.99], [2.79, 8.26, 1.57], [9.71, 9.6, 4.35], [6.79, 7.67, 5.33], [3.19, 8.71, 6.5], [4.34, 7.26, 4.33], [0.92, 6.76, 4.04], [6.0, 5.91, 2.43], [7.47, 0.93, 0.22], [10.69, 2.99, 8.07], [5.18, 5.5, 6.63], [1.14, 10.23, 8.13], [2.97, 0.61, 6.46], [9.25, 2.02, 5.63], [2.35, 4.17, 8.56], [1.31, 10.15, 0.05], [7.08, 5.82, 10.87]], "Ti": [[1.72, 10.14, 6.44], [9.19, 0.42, 0.49], [6.71, 0.56, 6.31], [9.07, 9.09, 2.47], [4.93, 8.32, 5.63], [4.17, 4.68, 7.9], [1.58, 5.72, 9.12], [9.11, 3.72, 5.07], [8.4, 8.41, 5.45], [4.03, 1.25, 8.04], [3.49, 7.71, 10.88], [2.34, 3.19, 2.57], [5.65, 5.19, 0.73], [0.38, 8.46, 4.39], [7.9, 6.14, 3.11]]}}, "density": {"method": "The volume that VASP's r²SCAN+rVV10 gave after the learned potential's quench.", "known_error": "It was 4% from the measured density (root mean square) in 45 oxide glasses and dense films.", "g_per_cm3": 4.77}, "thermal_conductivity": {"method": "Calculated by the harmonic theory of Allen and Feldman, in r²SCAN+rVV10 without spin, by our plane-wave PAW DFT code. That relaxed the cell's atoms again at its volume, to 0.003 eV/Å, and found its force constants by perturbation theory, at 500 eV and Γ. They were interpolated to 4×4×4 wavevectors, with the long-ranged forces of the Born charges. A mode's diffusivity sums its couplings to the others by the heat flux, and we gave that sum's delta function a Gaussian's standard deviation of 1.1 meV, which is four spacings of the lower half of the modes. The modes have Bose–Einstein statistics, and the structure is frozen at every temperature. Anharmonicity, the long free paths of sound waves, any electrons' heat and a film's interfaces are left out.", "known_error": "It usually reads low, and it failed its check on films. For about 55 bulk oxide glasses at room temperature, it gave a median 0.8 of the measured value, and 0.65 to 1.1 for eight in ten. About a quarter of those were measured as diffusivities, which we multiplied by our own heat capacities. For 19 oxide and nitride films the median was 0.8 too, but that range was 0.5 to 1.6, and it predicted the changes between one laboratory's films no better than assuming none. In–Zn and In–Ga–Zn oxides read 0.45 to 0.75, and no oxide of Hf or Zr could be checked. Other temperatures are nearly unchecked, and the cold values can be much lower still, as Si₃N₄'s was at 100 K.", "cautions": ["Some of these results are doubtful; see the notes after them."], "at_300_k_w_per_m_k": 0.91, "along_x_y_and_z_at_300_k_w_per_m_k": [0.852, 0.884, 0.994], "by_temperature_w_per_m_k": {"100 K": 0.447, "150 K": 0.627, "200 K": 0.754, "250 K": 0.845, "300 K": 0.91, "400 K": 0.992, "500 K": 1.04, "600 K": 1.07}, "notes_on_the_results": {"cautions": ["In this cell, some interpolated modes away from Γ are imaginary, and are left out."]}}, "dielectric_response": {"method": "Perturbation theory in r²SCAN+rVV10 by our DFT code, on a shifted 2×2×2 mesh, with the ions' part from the harmonic modes at Γ. One soft mode can dominate that part in a cell.", "known_error": "These weren't themselves checked against measurements. In 356 oxide cells both constants were a median 2% above those of a method in VASP, whose static constant erred by about 25% against measured oxides. That one was 1.6 to 1.8 times too high for five of nine films with much La or Zr, and only 0.4 to 0.6 of the four highest measured constants, those of Nb₂O₅, SrTa₂O₆, LaLuO₃ and a bismuth borate.", "electronic_dielectric_constant": 4.19, "static_dielectric_constant": 18.6, "mean_born_charges_e": {"Al": 2.96, "La": 4.27, "O": -2.34, "Ti": 4.35}}, "run_times": ["r²SCAN+rVV10 relaxation, perturbation theory with a field and Allen–Feldman sums in our DFT code (100 atoms): 532 s on 16 vCPUs (AMD EPYC)."]}